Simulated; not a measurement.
{"formula": "Ba2MnTeO6", "space_group": "Fm-3m", "property": "lattice thermal conductivity", "of": {"temperature_K": 300}, "method": {"name": "the phonons' Boltzmann equation with three-phonon, four-phonon and isotope scattering but none by spins, and wave-like tunnelling between branches, on forces from r²SCAN+U", "program": "The DFT code, phono3py 4.13 and FourPhonon 1.3, with our own scripts for the force constants", "known_error": "In our test of r²SCAN near 300 K on 44 crystals that are bonded in three dimensions, it lay typically 13% above single crystals' measured values and 50% above polycrystals', and one in ten was off by a factor of 2. None of those was a metal or a magnet, or held hydrogen."}, "notes": ["The conductivity is a mean over directions, for the perfect lattice as it is at 0 K, whether or not that survives to this temperature.", "The force constants were fitted to the forces in 26 randomly displaced supercells, with Born charges found by perturbation theory with PBEsol+U, on the crystal as relaxed in that, with a U of 3.9 eV on Mn.", "The strongest bonds set the cubic forces' share, which says little of a loosely held atom.", "The carriers' medians are weighted by the heat that each mode carries, and that of the free path needn't be the product of the other two. These medians follow whichever modes still carry the heat, so more scattering can raise them.", "Branches are counted from the lowest at each wavevector.", "The phonons' mesh has 729 wavevectors, and a listed mode's share of the heat is that of all its equivalent wavevectors together. The modes nearest Γ also stand for the longer waves that the mesh misses, so their shares, and those of the lowest frequencies, depend on the mesh.", "Tunnelling between branches is in the conductivity, and is left out of the shares of the heat and of the medians.", "The grains' walls are taken to scatter every phonon.", "The heat capacity and the diffusivity too are the vibrations' alone.", "Wavevectors q are in the reciprocal axes of the conventional cell.", "The values leave out spin–orbit coupling.", "The remaining notes are on the crystal's structure and ground state.", "In our tests on oxides of divalent Mn or Ni, the gap in r²SCAN with a U was mostly too narrow, by up to 1.8 eV.", "r²SCAN+U can choose the wrong magnetic order, or give one to a crystal that really has none."], "values": {"conductivity_W_per_m_K": 5.9, "isotopically_pure_conductivity_W_per_m_K": 6.0, "conductivity_in_100_nm_grains_W_per_m_K": 4.3, "frequency_below_which_heat_is_carried_in_100_nm_grains_cm-1": {"50%": 87, "90%": 222}, "percent_of_heat_by_the_lowest_three_branches_in_100_nm_grains": 58, "lattice_thermal_diffusivity_mm2_per_s": 2.4, "isochoric_heat_capacity_MJ_per_m3_K": 2.44, "heat_carriers": {"median_free_path_nm": 26, "median_speed_km_per_s": 2.7, "median_lifetime_ps": 8.6, "percent_of_heat_capacity_that_carries_half_the_heat": 1.4}, "frequency_below_which_heat_is_carried_cm-1": {"50%": 78, "90%": 180}, "percent_of_heat_by_frequency_cm-1": {"0 to 50": 33, "50 to 100": 34, "100 to 150": 15, "150 to 200": 11, "200 to 250": 3, "250 to 300": 1, "over 300": 5}, "percent_of_heat_by_branch": {"1": 18, "2": 20, "3": 30, "4": 2, "5": 1, "6": 3, "7 to 30": 26}, "modes_that_carry_the_most_heat": [{"branch": 3, "at": "q = (1/9, 1/9, 1/9)", "equivalent_wavevectors": 8, "frequency_cm-1": 46, "speed_km_per_s": 5.7, "lifetime_ps": 29, "percent_of_heat": 9.6}, {"branch": 3, "at": "q = (1/3, 1/9, 1/9)", "equivalent_wavevectors": 24, "frequency_cm-1": 80, "speed_km_per_s": 4.7, "lifetime_ps": 12, "percent_of_heat": 5.7}, {"branch": 3, "at": "q = (2/9, 2/9, 0)", "equivalent_wavevectors": 12, "frequency_cm-1": 71, "speed_km_per_s": 5.0, "lifetime_ps": 15, "percent_of_heat": 4.6}, {"branch": 3, "at": "q = (2/9, 0, 0)", "equivalent_wavevectors": 6, "frequency_cm-1": 48, "speed_km_per_s": 5.1, "lifetime_ps": 18, "percent_of_heat": 3.4}, {"branch": 1, "at": "q = (2/9, 0, 0)", "equivalent_wavevectors": 6, "frequency_cm-1": 31, "speed_km_per_s": 3.4, "lifetime_ps": 32, "percent_of_heat": 2.6}, {"branch": 2, "at": "q = (2/9, 0, 0)", "equivalent_wavevectors": 6, "frequency_cm-1": 31, "speed_km_per_s": 3.4, "lifetime_ps": 32, "percent_of_heat": 2.6}, {"branch": 2, "at": "q = (2/9, 2/9, 0)", "equivalent_wavevectors": 12, "frequency_cm-1": 44, "speed_km_per_s": 3.2, "lifetime_ps": 21, "percent_of_heat": 2.6}, {"branch": 2, "at": "q = (1/3, 1/9, 1/9)", "equivalent_wavevectors": 24, "frequency_cm-1": 49, "speed_km_per_s": 3.0, "lifetime_ps": 13, "percent_of_heat": 2.5}], "heat_capacity_weighted_anharmonic_linewidth_percent_of_frequency": 1.5, "cubic_forces_at_classical_thermal_displacements_percent_of_harmonic": 17, "four_phonon_percent_of_heat_carrying_phonons_scattering": 13, "tunnelling_percent_of_conductivity": 3}, "structure": {"cell": {"a": 8.233}, "sites": [["Ba", "8c", 0.25, 0.25, 0.25], ["Mn", "4a", 0, 0, 0], ["Te", "4b", 0.5, 0.5, 0.5], ["O", "24e", 0.264, 0, 0]], "relaxed_in": "r²SCAN+U (U = 1.7 eV on Mn)", "starting_structure": "a measured one from the Crystallography Open Database"}, "ground_state": {"method": "r²SCAN+U", "program": "dft", "energy_above_hull_meV_per_atom": 0, "magnetic_order": "antiferromagnetic"}, "notes_on_the_results": {"notes": ["The forces are those of the antiferromagnetic state that was calculated, at 0 K. Its spins then have less symmetry than the crystal, so the fit averages the force constants over their domains, and misses the harmonic forces by 1.0%. Heat that the spins carry is left out, and so is their scattering of phonons. That scattering would lower the lattice's part, above all where the spins are disordered. In our test at 300 K, MnF₂, MnO and MnTe, and NiO and Fe₂O₃ with a U, came out at 0.7 to 1.4 times their measured conductivities, but Cr₂O₃ at 3.4 times.", "The conductivity would be 20% higher without four-phonon scattering, and 1% lower in the relaxation-time approximation.", "Our own correction for the longest sound waves, which phono3py's mesh samples poorly, gives 12% of the conductivity.", "Tunnelling isn't calculated again for the mean values without four-phonon scattering, with one isotope of each element and in grains, but is held at 0.20 W/(m K).", "By the fitted force constants, the lowest optical mode at Γ is 111 cm⁻¹, with 100% of its kinetic energy on O; and the lowest mode of the waves that double the cell, at L, is 83 cm⁻¹, moving the atoms mostly across the wavevector, with 67% of its kinetic energy on Ba, 21% on Te and 12% on O.", "A separate calculation of its harmonic spectrum, by frozen waves, found no imaginary mode at its own wavevectors."]}, "run_times": {"this_property": ["Drawing of randomly displaced supercells: 1 s on 4 vCPUs (Intel Xeon).", "r²SCAN+U single point, 30 runs (spin-polarised): from 19 s (60 atoms, 2×2×2 k-mesh) to 95 s (100 atoms, 12 k-points) on 16 vCPUs (AMD EPYC), summing to 22 min.", "PBEsol+U single point, 2 runs (20 atoms, spin-polarised): 10 s (36 k-points) and 22 s (150 k-points) on 4 vCPUs (AMD EPYC).", "PBEsol+U relaxation (20 atoms, 36 k-points, spin-polarised, 5 steps): 17 s on 4 vCPUs (AMD EPYC).", "PBEsol+U single point with band energies, 2 runs (20 atoms, 150 k-points, spin-polarised): 13 s (bands at 20 k-points) and 19 s (bands at 65 k-points) on 16 vCPUs (AMD EPYC).", "PBEsol+U DFPT permittivity and Born charges with their ground state (20 atoms, 96 k-points, 384-point k-mesh for the field's response in a reduced basis, spin-polarised): 3.7 min on 16 vCPUs (AMD EPYC).", "phono3py and FourPhonon, phonon Boltzmann transport with three-phonon scattering and randomly sampled four-phonon processes, after a fit of force constants to given forces (10 atoms, 729 three-phonon q-points): 39 s on 16 vCPUs (Intel Xeon).", "Together these used 7.2 vCPU-hours."]}}